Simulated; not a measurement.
{"formula": "Ti3NbSe8", "space_group": "R-3m", "property": "one free layer's structure and bands, and the energy to peel it off the crystal", "method": {"name": "r²SCAN+rVV10", "program": "dft", "known_error": "In our tests its exfoliation energies lay within the wide scatter of measurements for three crystals and 35% under the one measurement for a fourth, and of gapless layers only graphene has been compared, whose work function it put 0.3 eV too low."}, "notes": ["The layer's values leave out spin–orbit coupling.", "The shortest contact between the crystal's layers is Se–Se.", "The layer was relaxed with about 14 Å of vacuum between its images, keeping its symmetry, and wasn't tested for distortions or unstable vibrations. Its cell is converged to about 0.3% by its stress, with any steps made between relaxations in fixed cells.", "The space group and the ground state are the bulk crystal's, as are the sizes of the errors in the later notes, though their warnings about the method hold for the layer too."], "caution": "Some of these results are doubtful; see the notes after them.", "values": {"exfoliation_energy_meV_per_Å2": 20.3, "exfoliation_energy_meV_per_atom": 73, "exfoliation_energy_from_a_better_stacking_meV_per_Å2": 23.0, "layer_band_gap_eV": 0.0, "layer_states_at_fermi_level_per_eV_per_atom": 0.48, "layer_work_function_eV": 5.33, "layer_magnetic_order": "none", "layer_thickness_between_outermost_nuclei_Å": 3.13, "layer_strain_when_freed_percent": 0.0, "layer_spacing_in_the_crystal_Å": 6.32, "shortest_contact_between_layers_Å": 3.76}, "structure": {"free_layer": {"layer_group_in_its_standard_setting": "p-3m1", "cell": {"a": 7.047, "b": 7.047, "gamma": 120.0}, "columns": ["element", "x", "y", "height_Å"], "atoms": [["Ti", 0.0, 0.5, 0.0], ["Ti", 0.5, 0.0, 0.0], ["Ti", 0.5, 0.5, 0.0], ["Nb", 0.0, 0.0, 0.0], ["Se", 0.1688, 0.3376, -1.566], ["Se", 0.1688, 0.8312, -1.566], ["Se", 0.6624, 0.8312, -1.566], ["Se", 0.6667, 0.3333, -1.534], ["Se", 0.3333, 0.6667, 1.534], ["Se", 0.3376, 0.1688, 1.566], ["Se", 0.8312, 0.1688, 1.566], ["Se", 0.8312, 0.6624, 1.566]], "relaxed_in": "r²SCAN+rVV10"}, "bulk_crystal": {"cell": {"a": 7.047, "c": 18.947}, "sites": [["Ti", "9d", 0.5, 0, 0.5], ["Nb", "3b", 0, 0, 0.5], ["Se", "6c", 0, 0, 0.2477], ["Se", "18h", 0.1646, 0.8354, 0.084]], "relaxed_in": "r²SCAN+rVV10", "starting_structure": "a calculated one from the Alexandria database"}}, "ground_state": {"method": "r²SCAN+rVV10", "program": "dft", "energy_above_hull_meV_per_atom": 25, "magnetic_order": "none"}, "notes_on_the_results": {"notes": ["By an estimate from runs of rigid layers, the crystal would gain 2.7 meV/Å² by sliding its layers to another stacking.", "The remaining notes are on the crystal's structure and ground state.", "The crystal's relaxation began in space group C2/m with 12 atoms in the primitive cell, and ended within 0.03 Å of the higher symmetry of space group R-3m."]}, "run_times": {"this_property": ["r²SCAN+rVV10 single point, 10 runs (12 atoms): from 10 s (64 k-points, cell with vacuum) to 43 s (704 k-points) on 16 vCPUs (AMD EPYC), summing to 5.3 min.", "r²SCAN+rVV10 single point (12 atoms, 64 k-points, cell with vacuum): 22 s on 4 vCPUs (AMD EPYC).", "r²SCAN+rVV10 relaxation in a fixed cell, 2 runs (12 atoms, 64 k-points, cell with vacuum): 8 s (3 steps) and 13 s (4 steps) on 16 vCPUs (AMD EPYC).", "r²SCAN+rVV10 single point with band energies (12 atoms, 64 k-points, bands at 57 k-points, cell with vacuum): 20 s on 16 vCPUs (AMD EPYC).", "Together these used 97 vCPU-minutes."]}}